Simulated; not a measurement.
{"formula": "Ga2S3", "space_group": "P6_1", "property": "point defect", "of": {"defect": "N on S's site", "site": ["S", "6a", 0.0014, 0.3457, 0.872]}, "method": {"name": "HSE06 supercell at one k-point, with the atoms held where r²SCAN left them after a search in PBEsol, and corrected for its size", "program": "VASP 6.6.1, with our DFT code for the band gap and the permittivities, and pydefect 0.10.1 for the correction", "known_error": "Only two deep acceptors' levels were checked, which were 0.06 and 0.13 eV deeper than measured; it binds localised holes less deeply than our study in r²SCAN, by up to 2 eV in the widest gaps."}, "notes": ["Only the nearest neighbours are listed, so longer bonds may be left out.", "The remaining notes are on the crystal's structure and ground state.", "The gap in r²SCAN is typically 20 to 30% too narrow, by our tests."], "caution": "Some of these results are doubtful; see the notes after them.", "values": {"host_band_gap_eV": 2.93, "stable_charges": [0, -1], "further_charges_may_be_stable": true, "transition_levels": [{"charges": "0/-1", "above_valence_band_eV": 0.39, "below_conduction_band_eV": 2.54}]}, "structure": {"cell": {"a": 6.477, "c": 18.14}, "sites": [["Ga", "6a", 0.0055, 0.3316, 0], ["Ga", "6a", 0.0183, 0.364, 0.6636], ["S", "6a", 0.0014, 0.3457, 0.872], ["S", "6a", 0.0149, 0.3337, 0.5363], ["S", "6a", 0.0138, 0.6744, 0.7113]], "relaxed_in": "r²SCAN", "starting_structure": "a calculated one from the Materials Cloud three-dimensional crystals database, as copied in the data set Massive Atomic Diversity"}, "ground_state": {"method": "r²SCAN", "program": "our DFT code", "energy_above_hull_meV_per_atom": 0, "magnetic_order": "none"}, "notes_on_the_results": {"notes": ["Charges from +3 to −1 were calculated, in a supercell of 90 atoms whose images lie 11.2 Å apart. There, at one mean-value k-point, away from Γ, VASP relaxed 21 defect structures with PBEsol, and then, with r²SCAN, the best at each charge that the defect held. A relaxation stops, often at its first step in the second functional, once it is predicted to gain under 4 meV more in the first or 8 meV in the second, and that gain is counted. One that runs out of steps may have up to 50 meV left. The size correction (after Kumagai and Oba) uses a static permittivity of 8.5 to 10.9 by axis. Of three sites it is on the one that is lowest at a charge of −1, by 0.12 and 1.34 eV in PBEsol. Its other charges were started only there, and on another site its levels may differ.", "VASP then ran HSE06 on three of the defect's structures and on the perfect cell, with the atoms held. Those are the states that were stable in r²SCAN or might become so, and the hybrid hasn't tested any other charge. The valence-band top is the perfect cell's highest level, moved by r²SCAN's step from its k-point to the true top, and the gap of 2.9 eV is HSE06's by our DFT code.", "As the Fermi level rises through the gap, the defect's charge goes from 0 to −1. (0/−1) lies 0.39 eV above the valence-band top and 2.54 eV below the conduction-band bottom. No positive state was found to be stable in the gap (but no starting structure put a second hole into the first one's distortion).", "Counting from the valence-band top, the study from r²SCAN's energies, in the same gap, has (0/−1) at 0.63 eV. That study's energy at a charge of 0 isn't plain r²SCAN's, whose self-interaction tends to spread a carrier. The trapped hole's energy is taken from its orbital, as calculated in the same structure without that carrier.", "At a charge of −1, it has 3 Ga at 1.88 Å, where S had 3 Ga at 2.32 Å, and lies 0.5 Å off the site. At a charge of 0, with one unpaired electron and 84% of the atoms' spin on two S, it has 3 Ga at 1.87 Å, where S had 3 Ga at 2.32 Å, and lies 0.4 Å off the site.", "With self-interaction taken out, the study in r²SCAN traps a hole 0.63 eV from the valence-band top, at a charge of 0. Methods can differ by half an eV or more on such a carrier, even on one structure.", "HSE06 often makes so wide a gap too narrow, by a few tenths of an eV or, in the widest, by over 2 eV, so levels may lie further from one edge or both than is given, and one just inside the true gap may be missed."]}, "run_times": {"this_property": ["Our DFT code, r²SCAN single point (30 atoms, 32 k-points): 25 s on 4 vCPUs (AMD EPYC).", "Our DFT code, HSE06 single point with band energies (30 atoms, 32 k-points, bands at 2 k-points): 3.2 min on 32 vCPUs (AMD EPYC).", "Our DFT code, r²SCAN single point with band energies (30 atoms, 50 k-points, bands at 4 k-points): 13 s on 16 vCPUs (AMD EPYC).", "Our DFT code, r²SCAN DFPT Γ-point phonons, permittivity and Born charges with their ground state (30 atoms, 50 k-points, further k-points of its own for the field's response): 4.8 min on 16 vCPUs (AMD EPYC).", "pydefect, finite-size charge corrections, 33 runs: 2 to 4 s each on 4 vCPUs, summing to 77 s.", "Its runs, timed or not, include those on the perfect crystal, and the semilocal search for the defect's structures."]}}